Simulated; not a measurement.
{"formula": "ZrW2O8", "space_group": "P2_13", "property": "the elastic constants, and the bulk, shear and Young's moduli", "method": {"name": "small strains, starting from the crystal as relaxed in BEEF-vdW", "program": "VASP 6.6.1", "run_in": "BEEF-vdW", "as_run": ["VASP strained the relaxed crystal, in BEEF-vdW."], "in_general": "The cell is strained slightly along each independent direction, its atoms are relaxed, and the elastic constants are read from the stresses, in the ground state's own method and magnetic order. The moduli are Hill's means for a dense polycrystal at 0 K. They say how a perfect crystal gives at first, and nothing of when it yields or breaks. Our DFT code, VASP or ABINIT gives the forces and stresses, and our own scripts fit the constants to them. Outside our DFT code they also relax the atoms, and they correct VASP's stress for its cutoff."}, "notes": ["VASP strained the relaxed crystal, in BEEF-vdW."], "values": {"bulk_modulus_in_GPa": 84, "shear_modulus_in_GPa": 31, "Young's_modulus_in_GPa": 83}, "structure": {"cell": {"a": 9.308}, "sites": [["Zr", "4a", 0.25, 0.25, 0.25], ["W", "4a", 0.5909, 0.5909, 0.5909], ["W", "4a", 0.8551, 0.8551, 0.8551], ["O", "4a", 0.4841, 0.4841, 0.4841], ["O", "4a", 0.747, 0.747, 0.747], ["O", "12b", 0.041, 0.8114, 0.8208], ["O", "12b", 0.0427, 0.3009, 0.1854]], "relaxed_in": "BEEF-vdW", "starting_structure": "a measured one from the Crystallography Open Database"}, "notes_on_the_results": {"notes": ["Elastic constants in GPa (atoms relaxed under strains of about 1%): C₁₁ = 132, C₁₂ = 59.6, C₄₄ = 27.8.", "A polycrystal, by Hill's mean: bulk modulus 83.9 GPa, shear modulus 31.0 GPa, Young's modulus 82.8 GPa, Poisson's ratio 0.34."]}, "run_times": {"this_calculation": ["The learned potential PET-OMat, finite-difference Hessian to precondition DFT's relaxation, 3 runs (44 atoms): 8 to 29 s each on 4 vCPUs (AMD EPYC), summing to 63 s.", "VASP, BEEF-vdW relaxation in a fixed cell for the elastic constants, 3 runs (44 atoms, 32 k-points): from 9.6 min (3 steps) to 2.9 h (12 steps) on 32 vCPUs, summing to 4.6 h.", "Together these used 148 vCPU-hours."]}}